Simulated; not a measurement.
{"formula": "Sr3YFe2O8", "space_group": "Cm", "property": "effective masses", "method": {"name": "r²SCAN+U without spin–orbit coupling or phonons, as the bare bands' conductivity masses, averaged over each edge's carriers at 300 K", "program": "The DFT code and BoltzTraP2 26.3.1"}, "notes": ["A carrier's mass is the harmonic mean over directions.", "The distance to the next band is the least at one k-point, among the states within 0.1 eV of the edge.", "A density-of-states mass is that of one band with both spins which would hold as many carriers.", "The moments are held in their order, which a real crystal may have lost at 300 K. Another order, even of nearly the same energy, can halve or double a heavy mass.", "Values are capped at 50 mₑ. A heavier mass is only rough, and the interpolation's noise can make it far too light.", "These masses can depend strongly on the U, and with the same U two codes differed by a quarter in one of our tests. Real carriers in such a crystal may hop as small polarons, which are left out.", "Coordinates of k are in the reciprocal axes of the conventional cell.", "The remaining notes are on the crystal's structure and ground state.", "In our tests on oxides, the gap in r²SCAN with a U missed measured ones by 0.5 eV on average, and was about as often too wide as too narrow.", "r²SCAN+U can choose the wrong magnetic order, or give one to a crystal that really has none."], "caution": "Some of these results are doubtful; see the notes after them.", "values": {"electron_mass_mₑ": 0.35, "electron_masses_by_direction_mₑ": {"along b": 0.16, "along c": 0.46, "along a": "over 50"}, "electron_density_of_states_mass_mₑ": 0.88, "effective_density_of_conduction_states_at_300_K_per_cm3": 2.1e+19, "conduction_bottom_at": "zone-boundary point k = (0.5, 0.5, 0)", "distance_to_the_next_conduction_band_of_its_spin_eV": 4.68, "distance_to_the_conduction_bottom_of_the_other_spin_eV": 0.74, "hole_mass_mₑ": 3.2, "hole_masses_by_direction_mₑ": {"along b": 2.2, "at 9° from the normal to the bc plane": 3.5, "at 9° from c": 5.0}, "hole_density_of_states_mass_mₑ": 2.6, "effective_density_of_valence_states_at_300_K_per_cm3": 1.1e+20, "valence_top_at": "zone-boundary point k = (1, 0, 0)", "distance_to_the_next_valence_band_of_its_spin_eV": 0.36, "distance_to_the_valence_top_of_the_other_spin_eV": 0.75}, "structure": {"cell": {"a": 12.614, "b": 5.358, "c": 5.437, "beta": 90.02}, "sites": [["Sr", "2a", 0, 0, 0], ["Sr", "2a", 0.2068, 0, 0.5035], ["Sr", "2a", 0.5006, 0, 0.5071], ["Y", "2a", 0.7151, 0, 0.0297], ["Fe", "2a", 0.3454, 0, 0.0053], ["Fe", "2a", 0.8561, 0, 0.5044], ["O", "2a", 0.0109, 0, 0.5179], ["O", "2a", 0.189, 0, 0.0274], ["O", "2a", 0.5458, 0, 0.9748], ["O", "2a", 0.6949, 0, 0.4456], ["O", "4b", 0.3412, 0.2522, 0.7665], ["O", "4b", 0.3585, 0.2458, 0.2439]], "relaxed_in": "r²SCAN+U (U = 2.5 eV on Fe)", "starting_structure": "a guess, made by putting other elements into a known structure and scaling its cell"}, "ground_state": {"method": "r²SCAN+U", "program": "dft", "energy_above_hull_meV_per_atom": 42, "magnetic_order": "ferromagnetic", "kind_of_order_is_decided_in_this_method": false}, "notes_on_the_results": {"notes": ["Electrons, whose edge lies at the zone-boundary point k = (0.5, 0.5, 0): 0.16 mₑ along b, 0.46 along c and 1400 along a, with a harmonic mean of 0.35. Their density-of-states mass, that of one band with both spins which would hold as many carriers as all their valleys do, is 0.88 mₑ. At the edge's own wavevector, the next band of its spin lies 4.85 eV higher. Among the states within 0.1 eV of the edge, that vertical distance falls to about 4.68 eV. The other spin's edge lies about 0.74 eV higher.", "HSE06 puts the valence top at zone-boundary point k = (1, 0, −0.5), so the holes' masses may differ from these.", "The gap of these bands, 0.30 eV, is well under HSE06's, 1.12, but HSE06 can overstate the gaps of such compounds, so either may be the nearer.", "The real crystal may be a metal, without these band edges.", "The remaining notes are on the crystal's structure and ground state.", "The crystal's relaxation began in space group Amm2 with 14 atoms in the primitive cell, and didn't keep that symmetry.", "The magnetic order is undecided, since an order that lay near or below parallel spins in rougher runs has no final run on this structure."], "on_the_method": {"known_error": "We have no test on magnets or on bands as narrow as its holes', whose masses depend strongly on the functional and the U, and whose real carriers often hop as small polarons."}}, "run_times": {"this_property": ["r²SCAN+U single point with band energies, 5 runs (14 atoms, 200 k-points, spin-polarised): from 29 s (bands at 86 k-points) to 59 s (bands at 320 k-points) on 16 vCPUs (AMD EPYC), summing to 3.5 min.", "BoltzTraP2, band interpolation and Boltzmann transport (14 atoms, 3 bands, 609 irreducible k-points): 6 s on 4 vCPUs (AMD EPYC).", "Together these used 57 vCPU-minutes."]}}